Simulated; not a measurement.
{"formula": "La4PS3", "space_group": "I4/mmm", "property": "relaxed structure and formation energy", "method": {"name": "r²SCAN+rVV10", "program": "dft", "known_error": "On compounds with a large volume per atom in our tests, it missed measured formation enthalpies by 0.06 eV per atom and volumes by 1.7% on average. Its competing phases and elements may have used any of our builds. Put on one zero, their energies agreed within 0.13 meV per atom in nine of ten, but about one magnetic run in fifty ended in another state."}, "notes": ["A learned potential took the relaxation's first steps, and DFT finished it. No distortion of lower symmetry was looked for, except any that an order of spins or orbitals brings, so the crystal may be unstable against one.", "The hull is built from a list of measured and predicted phases of these elements, in the same method. Most of those were relaxed by a learned potential and then loosely by DFT, which in a few left the potential's cell as it was.", "The states at the Fermi level are averaged over about 0.1 eV.", "A label such as La1 counts that element's sites, in the structure's order.", "The formation energy is relative to double hcp La, black P (measured enthalpies usually start from red P or else from white P, which lies higher) and orthorhombic S₈.", "Our list of phases has no other structure of this formula, so none was compared."], "values": {"formation_energy_eV_per_atom": -2.339, "energy_above_hull_meV_per_atom": 1, "cohesive_energy_eV_per_atom": 6.05, "band_gap_eV": 0.0, "states_at_fermi_level_per_eV_per_atom": 0.46, "unenhanced_sommerfeld_coefficient_mJ_per_K2_per_mol_of_atoms": 1.08, "density_g_per_cm3": 5.49, "volume_Å3_per_atom": 25.82, "magnetic_order": "none", "dimensions_of_bonding": 3, "is_polar": false, "nearest_neighbours_Å": {"La–P": 2.92, "La–S": 2.95}, "neighbours": {"La1": "4 S (2 at 2.95 and 2 at 2.96 Å) and 2 P at 2.96 Å [LaS₄P₂ octahedron]", "La2": "1 P at 2.92 Å and 5 S (4 at 2.96 and 1 at 2.98 Å) [LaPS₅ octahedron]", "P": "6 La (2 at 2.92 and 4 at 2.96 Å)", "S1": "6 La (4 at 2.96 and 2 at 2.98 Å)", "S2": "6 La (2 at 2.95 and 4 at 2.96 Å)"}, "lowest_mixture_of_other_formulas": [{"formula": "La3PS2", "space_group": "Immm", "share_of_atoms": 0.5, "formation_energy_eV_per_atom": -2.296, "structure_is_from": "Alexandria"}, {"formula": "La6PS5", "space_group": "C2/m", "share_of_atoms": 0.5, "formation_energy_eV_per_atom": -2.383, "structure_is_from": "Alexandria"}], "energy_above_that_mixture_meV_per_atom": 1}, "structure": {"cell": {"a": 5.912, "c": 11.817}, "sites": [["La", "4c", 0, 0.5, 0], ["La", "4e", 0, 0, 0.2474], ["P", "2a", 0, 0, 0], ["S", "2b", 0, 0, 0.5], ["S", "4d", 0, 0.5, 0.25]], "relaxed_in": "r²SCAN+rVV10", "before_relaxation": {"source": "a calculated one from the Alexandria database", "space_group": "I4/mmm", "cell": {"a": 5.915, "c": 11.861}, "sites": [["La", "4c", 0, 0.5, 0], ["La", "4e", 0, 0, 0.2475], ["P", "2a", 0, 0, 0], ["S", "2b", 0, 0, 0.5], ["S", "4d", 0, 0.5, 0.25]]}}, "notes_on_the_results": {"notes": ["Through its 2 P and 4 S, La1 shares edges with 12 La, and corners with 6 La (La–S/P–La 180°). Through its 1 P and 5 S, La2 shares edges with 12 La, and corners with 6 La (La–P/S–La 179 to 180°).", "The relaxed crystal is itself among the listed phases, one from Alexandria.", "No lower state came from starting with parallel spins."]}, "run_times": {"relaxation_and_ground_state": ["The learned potential PET-MAD, first guess at the structure, which DFT may not use (8 atoms): 11 s on 4 vCPUs (Intel Xeon).", "r²SCAN+rVV10 single point, 5 runs (8 atoms): from 8 s (147 k-points, light settings) to 17 s (432 k-points) on 4 vCPUs (AMD EPYC), summing to 62 s.", "r²SCAN+rVV10 relaxation (8 atoms, 200 k-points, 4 steps): 11 s on 16 vCPUs (AMD EPYC).", "r²SCAN+rVV10 single point with band energies (8 atoms, 245 k-points, bands at 105 k-points): 9 s on 16 vCPUs (AMD EPYC).", "Together these used 10 vCPU-minutes."]}}